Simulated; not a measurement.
{"formula": "Ca2Ag7Al12", "space_group": "P-6", "property": "electric field gradients and quadrupole couplings", "method": {"name": "r²SCAN", "program": "dft", "known_error": "In our tests on 74 crystals, 83 quadrupole couplings of various elements lay typically 10% from the measured ones, and within 25% four times in five, though small ones can be far off."}, "notes": ["The gradients are for atoms at rest. Vzz is the tensor's principal value of largest size. A coupling is the size of eQVzz/h, for the isotope's tabulated quadrupole moment Q (Stone, IAEA, INDC(NDS)-0833, 2021). A site's number counts its element's sites in the structure's order."], "caution": "Some of these results are doubtful; see the notes after them.", "structure": {"cell": {"a": 10.373, "c": 4.169}, "sites": [["Ca", "1a", 0, 0, 0], ["Ca", "1d", "1/3", "2/3", 0.5], ["Ag", "1e", "2/3", "1/3", 0], ["Ag", "3j", 0.0558, 0.4625, 0], ["Ag", "3k", 0.2435, 0.2177, 0.5], ["Al", "3j", 0.1219, 0.7417, 0], ["Al", "3j", 0.3758, 0.1845, 0], ["Al", "3k", 0.0355, 0.2883, 0.5], ["Al", "3k", 0.5408, 0.4176, 0.5]], "relaxed_in": "r²SCAN", "starting_structure": "a calculated one from the Alexandria database"}, "values": {"sites": {"Ca1": {"Vzz_1e21_V_per_m2": -0.98, "asymmetry": 0.0, "isotope": "43Ca", "quadrupole_coupling_size_MHz": 0.968, "highest_NQR_line_MHz": 0.207}, "Ca2": {"Vzz_1e21_V_per_m2": -1.26, "asymmetry": 0.0, "isotope": "43Ca", "quadrupole_coupling_size_MHz": 1.24, "highest_NQR_line_MHz": 0.265}, "Ag1": {"Vzz_1e21_V_per_m2": 1.25, "asymmetry": 0.0}, "Ag2": {"Vzz_1e21_V_per_m2": -5.74, "asymmetry": 0.81}, "Ag3": {"Vzz_1e21_V_per_m2": 5.31, "asymmetry": 0.01}, "Al1": {"Vzz_1e21_V_per_m2": -1.19, "asymmetry": 0.05, "Vzz_axis": "at right angles to c", "isotope": "27Al", "quadrupole_coupling_size_MHz": 4.21, "highest_NQR_line_MHz": 1.26}, "Al2": {"Vzz_1e21_V_per_m2": 1.0, "asymmetry": 0.28, "Vzz_axis": "at right angles to c", "isotope": "27Al", "quadrupole_coupling_size_MHz": 3.55, "highest_NQR_line_MHz": 1.05}, "Al3": {"Vzz_1e21_V_per_m2": 0.47, "asymmetry": 0.68, "Vzz_axis": "along c", "isotope": "27Al", "quadrupole_coupling_size_MHz": 1.68, "highest_NQR_line_MHz": 0.469}, "Al4": {"Vzz_1e21_V_per_m2": 1.11, "asymmetry": 0.53, "Vzz_axis": "at right angles to c", "isotope": "27Al", "quadrupole_coupling_size_MHz": 3.93, "highest_NQR_line_MHz": 1.12}}}, "ground_state": {"method": "r²SCAN", "program": "dft", "energy_above_hull_meV_per_atom": 64, "magnetic_order": "none"}, "notes_on_the_results": {"notes": ["At Al3, a coarser mesh of k-points changes the gradient by 7%.", "By Löwdin's projections, Al1's p orbital along the axis of Vzz holds 0.92 electrons, and the two across it 0.76 each on average; Al2's p orbital along the axis of Vzz holds 0.73 electrons, and the two across it 0.82 each on average; Al4's p orbital along the axis of Vzz holds 0.70 electrons, and the two across it 0.75 each on average. These counts move charge from anions to cations, so they compare only between sites with like neighbours, and to about 0.03 electron. In our tests an imbalance of under 0.2 electron followed the gradient poorly.", "At Ca1, Ca2, Ag1, Ag2 and Ag3, a coarser mesh of k-points may change the gradient by up to a quarter, or by 0.04 × 10²¹ V/m² where it is small.", "Where the asymmetry is near 1, Vzz's sign and axis say little."]}, "run_times": {"this_property": ["r²SCAN single point with electric field gradients, 2 runs (21 atoms): 15 s (540 k-points) and 21 s (300 k-points) on 16 vCPUs.", "r²SCAN single point (21 atoms, 300 k-points): 13 s on 16 vCPUs (AMD EPYC).", "Together these used 13 vCPU-minutes."]}}